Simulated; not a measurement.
{"formula": "C4H10I3NZr", "space_group": "P-1", "property": "orbital make-up of the electronic states", "method": {"name": "r²SCAN+rVV10, with Löwdin's projections of the states", "program": "our DFT code", "known_error": "In our tests on 61 crystals, our DFT code and VASP agreed within 0.05 eV on a centre and 1 point on a share nine times in ten, but another choice of orbitals often changes a share by 10 to 60% of itself, and typically moves a centre by 0.1 eV, or by 0.3 for an early metal's d and 0.7 for a metal's p."}, "notes": ["Our DFT code projects the states on free atoms' orbitals, made orthogonal by Löwdin's method, and our own script averages over energy, so counts and shares are approximate.", "A shell's centre is the mean energy of the middle 80% of its filled states, over all its element's atoms, and its marks are the means around their 10% and 90% points. Its count includes its share of the bonds, so a formally empty shell has one too.", "What a shell has below the lowest energy that is counted, as in the 2s bands of N, O and F, is left out, so its count can be short.", "Energies are from the valence-band top, and states are counted down to −12 eV. A shell may have gaps between its marks, so its centre is a mean and needn't be a level. Weight in a distant band can pull a mark far out, and the centre too.", "The shares of the highest filled and the lowest empty state are means over any states that are degenerate with them. Those within 0.3 eV can differ, since a flatter band nearby can outweigh that state.", "The rest of the states lies in shells that aren't named, such as most elements' outer s, or in no orbital, as between the atoms. Most metals' empty p shells aren't projected on, so their neighbours' counts and shares take in part of that weight.", "These states are calculated without spin–orbit coupling, which would split I 5p.", "The remaining notes are on the crystal's structure and ground state.", "The gap in r²SCAN+rVV10 is typically 20 to 30% too narrow, by our tests."], "values": {"filled_shells": {"N 2p": {"electrons_per_atom": 3.7, "centre_eV": -3.81, "lower_mark_eV": -8.3, "upper_mark_eV": -0.4}, "H 1s": {"electrons_per_atom": 0.7, "centre_eV": -5.11, "lower_mark_eV": -10.0, "upper_mark_eV": -2.7}, "Zr 4d": {"electrons_per_atom": 2.4, "centre_eV": -2.47, "lower_mark_eV": -6.4, "upper_mark_eV": -0.8}, "C 2p": {"electrons_per_atom": 3.1, "centre_eV": -4.94, "lower_mark_eV": -7.9, "upper_mark_eV": -2.8}, "I 5p": {"electrons_per_atom": 5.3, "centre_eV": -1.73, "lower_mark_eV": -3.2, "upper_mark_eV": -0.6}}, "shares_within_0.3_eV_of_the_valence_band_top_percent": {"I 5p": 47, "N 2p": 31, "Zr 4d": 7, "C 2p": 7, "H 1s": 6, "the rest": 2}, "shares_within_0.3_eV_of_the_conduction_band_bottom_percent": {"Zr 4d": 80, "I 5p": 14, "C 2p": 1, "H 1s": 1, "the rest": 4}, "shares_of_the_highest_filled_state_percent": {"I 5p": 52, "N 2p": 28, "C 2p": 8, "Zr 4d": 7, "H 1s": 4, "the rest": 1}, "shares_of_the_lowest_empty_state_percent": {"Zr 4d": 75, "I 5p": 18, "H 1s": 1, "C 2p": 1, "the rest": 5}}, "structure": {"cell": {"a": 7.07, "b": 7.464, "c": 11.616, "alpha": 88.6, "beta": 107.6, "gamma": 107.78}, "sites": [["N", "2i", 0.0712, 0.1563, 0.269], ["H", "2i", 0.0004, 0.3847, 0.1787], ["H", "2i", 0.0941, 0.6207, 0.6301], ["H", "2i", 0.0879, 0.597, 0.3583], ["H", "2i", 0.1739, 0.9455, 0.3601], ["H", "2i", 0.141, 0.1086, 0.4527], ["H", "2i", 0.1723, 0.4321, 0.4561], ["H", "2i", 0.2628, 0.4308, 0.2589], ["H", "2i", 0.4953, 0.1834, 0.3392], ["H", "2i", 0.463, 0.3548, 0.428], ["H", "2i", 0.5139, 0.1532, 0.4938], ["Zr", "2i", 0.1718, 0.9693, 0.8714], ["C", "2i", 0.0659, 0.4469, 0.3687], ["C", "2i", 0.1059, 0.3597, 0.2649], ["C", "2i", 0.1993, 0.0957, 0.3768], ["C", "2i", 0.4314, 0.2037, 0.4107], ["I", "2i", 0.04, 0.7723, 0.0757], ["I", "2i", 0.3472, 0.2307, 0.7259], ["I", "2i", 0.4581, 0.7567, 0.9107]], "relaxed_in": "r²SCAN+rVV10", "starting_structure": "a measured one from the Crystallography Open Database"}, "ground_state": {"method": "r²SCAN+rVV10", "program": "our DFT code", "energy_above_hull_meV_per_atom": 94, "magnetic_order": "none"}, "run_times": {"this_property": ["Our DFT code, r²SCAN+rVV10 single point with density of states (38 atoms, 48 k-points, 360-point k-mesh for the density of states): 93 s on 16 vCPUs (AMD EPYC)."]}}